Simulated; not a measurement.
{"formula": "Cr5Ge3", "space_group": "I4/mcm", "property": "electric field gradients and quadrupole couplings", "method": {"name": "r²SCAN", "program": "dft", "known_error": "In our tests on 74 crystals, none a known magnet or with a U, 83 quadrupole couplings lay typically 10% from the measured ones, but small ones can be far off, and in four salts with nearly degenerate d orbitals Fe's Mössbauer splittings were mostly 1.6 to 3 times too large."}, "notes": ["The gradients are for atoms at rest. Vzz is the tensor's principal value of largest size. A coupling is the size of eQVzz/h, for the isotope's tabulated quadrupole moment Q (Stone, IAEA, INDC(NDS)-0833, 2021). A site's number counts its element's sites in the structure's order.", "The gradients are those of the magnetic state, whose order, uneven filling of the orbitals or slight distortion can give a site a gradient or an asymmetry that the structure's symmetry forbids. Where it makes a site's atoms differ, the largest is given. An NQR line leaves out the hyperfine field of that order, which would split it.", "The remaining notes are on the crystal's structure and ground state.", "r²SCAN can give a metal moments that are too large, or that the real one lacks, and can choose the wrong order.", "r²SCAN's large moments on Cr made several metals' volumes over 5% too large in our tests."], "caution": "Some of these results are doubtful; see the notes after them.", "structure": {"cell": {"a": 9.737, "c": 4.964}, "sites": [["Cr", "4b", 0, 0.5, 0.25], ["Cr", "16k", 0.0761, 0.2319, 0], ["Ge", "4a", 0, 0, 0.25], ["Ge", "8h", 0.1668, 0.6668, 0]], "relaxed_in": "r²SCAN", "starting_structure": "a calculated one from the Materials Project"}, "values": {"sites": {"Cr1": {"Vzz_1e21_V_per_m2": -0.52, "asymmetry": 0.0, "Vzz_axis": "along c (towards a neighbouring Cr)", "isotope": "53Cr", "quadrupole_coupling_size_MHz": 1.87, "highest_NQR_line_MHz": 0.937}, "Cr2": {"Vzz_1e21_V_per_m2": -1.58, "asymmetry": 0.69, "Vzz_axis": "at right angles to c (towards a neighbouring Ge)", "isotope": "53Cr", "quadrupole_coupling_size_MHz": 5.74, "highest_NQR_line_MHz": 3.09}, "Ge1": {"Vzz_1e21_V_per_m2": 9.84, "asymmetry": 0.17, "isotope": "73Ge", "quadrupole_coupling_size_MHz": 46.6, "highest_NQR_line_MHz": 7.76}, "Ge2": {"Vzz_1e21_V_per_m2": 9.06, "asymmetry": 0.23, "isotope": "73Ge", "quadrupole_coupling_size_MHz": 42.9, "highest_NQR_line_MHz": 7.12}}}, "ground_state": {"method": "r²SCAN", "program": "dft", "energy_above_hull_meV_per_atom": 0, "magnetic_order": "antiferromagnetic"}, "notes_on_the_results": {"notes": ["By Löwdin's projections, Cr1's d orbitals hold 5.06 electrons, and dxy + dx²−y² − (dxz + dyz)/2 − dz² is −0.02, with z along the axis of Vzz; Cr2's d orbitals hold 5.04 electrons, and dxy + dx²−y² − (dxz + dyz)/2 − dz² is −0.05, with z along the axis of Vzz. These counts move charge from anions to cations, so they compare only between sites with like neighbours, and to about 0.03 electron. A positive imbalance makes Vzz more positive, but uneven p orbitals, which aren't counted, often outweigh it.", "At Ge1 and Ge2, a coarser mesh of k-points may change the gradient by up to a quarter, or by 0.04 × 10²¹ V/m² where it is small.", "The remaining notes are on the crystal's structure and ground state.", "In its magnetic order, a distortion shifts atoms by up to 0.08 Å, which is averaged out in the structure that is given."]}, "run_times": {"this_property": ["r²SCAN single point with electric field gradients, 2 runs (16 atoms, spin-polarised): 55 s (360 k-points) and 3.0 min (1,029 k-points) on 16 vCPUs.", "r²SCAN single point (16 atoms, 360 k-points, spin-polarised): 60 s on 16 vCPUs (AMD EPYC).", "Together these used 79 vCPU-minutes."]}}